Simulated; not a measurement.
{"formula": "V2O5", "space_group": "Pnma", "property": "point defect", "of": {"defect": "Nb on V's site", "site": ["V", "4c", 0.374, 0.25, 0.0168]}, "method": {"name": "r²SCAN+rVV10 supercell at one k-point, searched from several starting structures in PBEsol, relaxed in VASP, given its energies by single points in our DFT code, corrected for its size, and set against HSE06's band edges", "program": "VASP 6.6.1 for the supercells' structures, with our DFT code for their energies, our DFT code for the band edges and the permittivity, and pydefect 0.10.1 for the correction", "known_error": "This sort of defect wasn't checked systematically, but donors' levels deeper than 0.1 eV were 0.4 eV from measured ones on average, and anion vacancies' 0.6 eV; formation energies were 0.5 eV off for Schottky and Frenkel pairs, nearly all in halides, and a like calculation of neutral oxygen vacancies was 0.8 eV off. All those tests but the oxygen vacancies' had VASP's energies for the supercells, and not our DFT code's. The cells weren't relaxed again in our DFT code, which would usually change the energies only slightly."}, "notes": ["Charges from +2 to −2 were calculated, in a supercell of 84 atoms whose images lie 9.8 Å apart. There, at one mean-value k-point, away from Γ, VASP relaxed 16 defect structures with PBEsol, and then, with r²SCAN+rVV10, the best at each charge that the defect held. A relaxation stops, often at its first step in the second functional, once it is predicted to gain under 4 meV more in the first or 8 meV in the second, and that gain is counted. One that runs out of steps may have up to 50 meV left. The size correction (after Kumagai and Oba) uses a static permittivity of 7 to 21 by axis. Of two sites it is on the one that is lowest at a charge of 0, by 0.04 eV in PBEsol. Its other charges were started only there, and on another site its levels may differ.", "Where Nb has a partly filled d or f shell, its levels are less sure, since r²SCAN misplaces such a shell.", "The remaining notes are on the crystal's structure and ground state.", "In our tests on thirteen oxides of pentavalent V, the gap in r²SCAN was from 13% narrower than the measured one to 30% wider, and more often wider."], "caution": "Some of these results are doubtful; see the notes after them.", "values": {"host_band_gap_eV": 3.56, "stable_charges": [2, 0], "transition_levels": [{"charges": "+2/0", "above_valence_band_eV": 1.17, "below_conduction_band_eV": 2.39}], "formation_energy_with_fermi_level_at_valence_band_top_eV": {"+2": null, "0": 0.87}, "formation_energy_with_fermi_level_in_mid_gap_eV": 0.87, "growth_for_these_energies": {"chemical_potentials_from_elements_at_0_K_eV": {"Nb": -8.42, "V": -6.62}, "in_equilibrium_with": ["solid V₃O₇ from the Materials Project", "solid NbVO₅ from the Materials Project"]}}, "structure": {"cell": {"a": 9.897, "b": 3.555, "c": 9.849}, "sites": [["V", "4c", 0.0703, 0.25, 0.1064], ["V", "4c", 0.374, 0.25, 0.0168], ["O", "4c", 0.0711, 0.25, 0.5372], ["O", "4c", 0.2441, 0.25, 0.1437], ["O", "4c", 0.2882, 0.25, 0.8826], ["O", "4c", 0.4359, 0.25, 0.544], ["O", "4c", 0.4955, 0.25, 0.2523]], "relaxed_in": "r²SCAN+rVV10", "starting_structure": "a calculated one from the Materials Project"}, "ground_state": {"method": "r²SCAN+rVV10", "program": "our DFT code", "energy_above_hull_meV_per_atom": 26, "magnetic_order": "none"}, "notes_on_the_results": {"notes": ["Aligned by the mean electrostatic potential, HSE06's valence-band top lies 0.63 eV below r²SCAN+rVV10's, and its conduction-band bottom 0.64 eV above r²SCAN+rVV10's, whose gap is 2.30 eV with the supercell's settings. Unless it is said below, a deep level stays put while those edges move, so its depth changes by that edge's shift.", "The formation energies and levels are from single points in our DFT code with r²SCAN+rVV10, at the same k-point, on the structures that VASP relaxed: the perfect cell's and the defect's at charges of +2 and 0, and also as the trapped hole distorts it. The elements' energies are our DFT code's too, as the chemical potentials are. The structures, the spins, the orbitals that decide which states count and the relaxation that follows a capture are VASP's. So are r²SCAN's own gap and band edges above, and the energy by which the perfect crystal traps a carrier, which therefore compares only roughly with the energies here.", "The level (+2/0) takes more than one electron at once (negative U), and there the charge +1 lies 0.39 eV higher with its hole self-trapped (and its self-interaction taken out).", "At a charge of 0, it has 4 O at 1.74 to 1.97 Å, where V had 4 O at 1.57 to 1.87 Å. At a charge of +2, it has 6 O at 1.92 to 2.07 Å, where V had 5 O at 1.57 to 2.02 Å, and lies 0.7 Å off the site, and one O atom has moved 1.2 Å off its site.", "By these energies the crystal can't form from O₂ at 1000 K and 1 bar (−1.10 eV for O), so the growth that needs the least of that gas is taken, whether or not it is the best.", "The following capture's numbers are only for information, and aren't settled, since one of its two states is never stable. At a charge of +1 the defect can capture an electron from the conduction-band bottom, which frees 2.78 eV. The atoms then move, by 4.5 amu^½ Å in mass-weighted distance, and give 1.48 eV to phonons, so the emission peaks at 1.30 eV. Of that relaxation, 0.24 eV is the correction for the cell's size, mostly for the ions' polarisation beyond it. The motion and its forces are only those within the cell. By the forces that set off that motion, the phonons' mean energy is 54 meV, and so the Huang–Rhys factor is 27. That makes the band 0.67 eV wide at half its height in the cold, and 0.75 eV at 300 K. The two states' parabolas cross 0.29 eV up, which is the classical barrier to capture without light. Any error in HSE06's gap passes into these energies. This capture is at the level (+1/0), 0.78 eV above the valence-band top and 2.78 eV below the conduction-band bottom. That isn't among the levels above, since the state at a charge of +1 misses being stable by 0.39 eV where it comes nearest. In that state the hole traps itself. It is shared by two O, which close from 2.74 to 2.23 Å and hold 39% and 37% of its orbital.", "With the Fermi level at the valence-band top, the formation energy is 0.09 eV at a charge of +1. By these runs that charge is never stable.", "With the Fermi level near enough to the valence-band top its energy is below zero, so it would form until it had pushed the Fermi level back.", "By this method, but for the move of the valence-band top to HSE06's, the last hole at a charge of +2 is bound hardly more deeply, if at all, than one that traps itself in the perfect crystal, which gains 0.51 eV with its self-interaction avoided. So it may belong or pass to the host, and that charge may not be stable. An electron that might trap itself beside it wasn't sought. This Nb has no valence electron left to give once the defect's charge is 0, so at +2 the further holes are on the host's atoms, some of which may have formed a new bond. Only the nearest neighbours are listed, so longer bonds may be left out. In such a compound of V, HSE06's gap may be too wide as well as too narrow, and the levels' depths err with it. The edges' error also passes into the formation energies of charged states, and of those with a shallow or localised carrier.", "With two or more holes, this defect may have a lower structure than the search found, since the atoms around it can then bond or move in more ways than were tried. So the values that this is likeliest to change aren't given, and the others are for the structures that were found.", "The remaining notes are on the crystal's structure and ground state.", "The crystal lies 26 meV per atom above another structure of this formula, one from our own calculations in space group P4/n."]}, "run_times": {"this_property": ["Our DFT code, r²SCAN single point (28 atoms, 32 k-points): 16 s on 4 vCPUs (AMD EPYC).", "Our DFT code, r²SCAN single point (28 atoms, 108 k-points): 9 s on 16 vCPUs (AMD EPYC).", "Our DFT code, r²SCAN single point with band energies, 3 runs (28 atoms, 32 k-points): from 8 s (bands at 30 k-points) to 13 s (bands at 67 k-points) on 16 vCPUs (AMD EPYC), summing to 29 s.", "Our DFT code, r²SCAN single point with band energies (28 atoms, 72 k-points, bands at 4 k-points): 19 s on 4 vCPUs (AMD EPYC).", "Our DFT code, HSE06 single point with band energies (28 atoms, 32 k-points, bands at 2 k-points): 3.0 min on 16 vCPUs (AMD EPYC).", "Our DFT code, r²SCAN DFPT Γ-point phonons, permittivity and Born charges with their ground state (28 atoms, 40 k-points, further k-points of its own for the field's response): 83 s on 16 vCPUs (AMD EPYC).", "pydefect, finite-size charge corrections, 23 runs: 2 to 5 s each on 4 vCPUs, summing to 65 s.", "Our DFT code, r²SCAN+rVV10 single point, 4 runs (84 atoms, 1 k-point): from 42 s to 1.7 min on 4 vCPUs (Intel Xeon), summing to 4.9 min.", "Our DFT code, r²SCAN+rVV10 single point with band energies, 2 runs (28 atoms, 72 k-points): 35 s (bands at 4 k-points) and 59 s (bands at 13 k-points) on 4 vCPUs (Intel Xeon).", "Its runs, timed or not, include those on the perfect crystal, and any on an element, but not those behind its hull of competing phases."]}}